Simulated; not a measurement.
{"material": "amorphous SiO₂/largely crystalline HfO₂ with an oxide layer of 75% V and 25% Dy", "family": "dipole layers between amorphous silica and largely crystalline hafnia", "design": {"dopant": "V", "codopant": "Dy", "share": 25}, "added_cations_1e14_per_cm2": {"Dy": 1.81, "V": 5.44}, "method": "Learned potentials made this structure. NEP89 quenched the two films, and PET-MAD relaxed them, and then, with every mass set to 25 u, melted the middle of the stack at 5000 K, held it at 3200 K for 4.5 ps, cooled it to 1400 K in 9 ps and then to 100 K, and relaxed it. r²SCAN in our DFT code at 500 eV (PAW, Γ point, dipole correction) then relaxed it for up to 12 steps, towards 0.12 eV/Å. Atoms tagged 0 stayed where the potentials put them, and those tagged 2 moved as one body. The undoped stacks' and crystalline oxides' values were calculated beforehand in our DFT code, with the same PAW files. A threshold shift is the vacuum step of a blank, which is the same stack with a layer of HfO₂, less this stack's. The learned potential is poor for open 4f shells, so it melted Y in place of Dy, and only the DFT relaxation tells the two apart. There Dy is trivalent, with its 4f electrons held in the core, so their levels are left out of the gap.", "check_against_measurements": "This method missed its check: for six elements, differences between mean shifts were 0.32 V off, where 0.25 was allowed and predicting no change gives 0.44. That supports a large change's direction, and not its size. The other quantities are unchecked. Measured with Dy alone, in other stacks: about −0.25 V from a 1 nm cap, of which an unknown share reached the interface (Van Elshocht et al., Journal of Vacuum Science and Technology B 27, 209, 2009). No measured shift was compared for V.", "limits": "There is no silicon channel, gate metal or fixed charge, and the layer was put at the interface by hand. The potentials have no explicit long-range electrostatics. PET-MAD's energies favour large dipoles more than r²SCAN's do, so it probably exaggerates differences between layers. The slab's free faces can set its gap. The melt's height is fixed by an assumed volume for each oxide, which the added thickness mostly repeats.", "note": "This is one small glass. Its step scatters from glass to glass by 0.6 to 1.2 V, depending on the layer, so only the mean of many is a prediction. A state's shares are as our DFT code divides it among the atoms, and another division would give other shares.", "caution": "Some of these results are doubtful; see the notes after them.", "zero_of_the_shifts": "The blank only adds HfO₂ to HfO₂, which should shift nothing, yet its vacuum step lies 0.26 ± 0.05 V from that of the stack with no layer, for an unknown cause. So the zero of these shifts is unsure by about that much, and those from the blank were mostly more negative than the measured ones. This layer's mean shift is negative from the blank and positive from the stack with no layer, so the calculation doesn't show which way it moves a threshold.", "threshold_shift_of_all_cells_V": {"mean": -0.246, "standard_error": 0.07, "cells": 124, "mean_from_the_stack_with_no_layer": 0.017}, "r2SCAN": {"vacuum_step_hafnia_less_silica_eV": -1.074, "slab_gap_eV": 1.912, "highest_filled_state_shares": {"O": 0.95, "Si": 0.0, "Hf": 0.03, "V": 0.0, "Dy": 0.02}, "lowest_empty_state_shares": {"O": 0.28, "Si": 0.0, "Hf": 0.04, "V": 0.68, "Dy": 0.0}, "threshold_shift_V": -0.601, "largest_force_left_eV_per_angstrom": 0.109, "dopants": {"Dy": {"effective_coordination_number": 5.23, "oxygen_bond_angstrom": 2.249, "share_of_its_oxygens_on_Si": 0.36, "share_of_its_oxygens_on_Hf": 0.55}, "V": {"effective_coordination_number": 3.72, "oxygen_bond_angstrom": 1.725, "share_of_its_oxygens_on_Si": 0.3, "share_of_its_oxygens_on_Hf": 0.52}}, "Si_O_Si_bridges": 41, "oxygens_on_one_Si": 14, "O_O_bonds": 0}, "structure_from_the_learned_potentials": {"cell_angstrom": [10.5, 10.5, 30.0], "elements": "O O O Si O O O Si Si Si O O O O Si O O O O O O O O O O Si Si O O O Si Si O Si O O Si O O O Si Si Si O Si O O Si O O O O O O O O Si O Si O O Si Si O Si O Si Si O Si O O O Hf O O Hf O O Hf O O O Hf O O Hf Hf Hf O O Hf Hf O O O Hf Hf O O O O O O O Hf O Hf Hf Hf O O O O O O O Hf O O Hf O O Hf O Hf O O O Hf Hf O Hf O O O O O O O O Hf Hf O O O V O V O Dy O O V O V O O O O O O Dy O V O O O V O", "tags": "10011101101011011000001010011010111000100000101001110010001011000011011122122111111212222111221121222212211112121222111122112111111121211222212111111111111111111111111111", "positions_angstrom": [[5.761, 9.56, 18.837], [8.244, 7.063, 5.238], [1.873, 1.411, 7.057], [3.988, 6.791, 14.495], [8.653, 0.982, 13.407], [2.392, 6.26, 10.259], [1.326, 9.439, 7.326], [6.066, 0.781, 10.504], [10.215, 2.869, 9.672], [7.905, 9.722, 8.533], [8.477, 7.006, 11.163], [9.821, 8.393, 6.516], [6.623, 0.984, 11.99], [2.053, 4.142, 12.272], [4.308, 3.884, 6.446], [2.663, 1.647, 11.292], [6.001, 2.307, 9.81], [9.495, 9.501, 8.863], [7.973, 9.884, 5.322], [5.726, 4.216, 5.723], [7.394, 2.097, 5.59], [3.8, 10.243, 7.551], [0.717, 1.261, 13.05], [7.485, 3.846, 7.639], [7.216, 5.637, 9.438], [7.238, 3.66, 6.026], [0.405, 1.994, 6.806], [1.258, 3.319, 9.914], [6.321, 10.436, 14.434], [1.698, 5.361, 7.793], [1.214, 10.122, 13.231], [2.68, 9.256, 8.174], [3.853, 3.887, 10.474], [3.072, 0.093, 10.98], [9.688, 2.06, 11.009], [7.784, 0.582, 7.652], [1.443, 4.853, 6.262], [3.001, 4.612, 5.752], [9.592, 8.535, 17.737], [8.394, 4.509, 5.248], [8.338, 4.94, 8.497], [3.43, 1.327, 7.446], [1.965, 6.646, 8.732], [0.536, 7.417, 8.789], [7.306, 0.087, 13.148], [4.382, 4.26, 8.05], [9.373, 4.23, 9.509], [0.031, 8.687, 7.919], [7.431, 8.528, 7.494], [2.387, 9.81, 9.704], [2.598, 9.914, 12.366], [1.892, 10.074, 17.865], [0.649, 3.451, 6.169], [0.347, 5.81, 5.459], [6.988, 10.124, 9.79], [4.195, 2.248, 6.359], [9.213, 5.822, 5.774], [9.158, 5.789, 7.401], [5.684, 9.249, 15.344], [9.852, 1.128, 5.926], [4.58, 9.873, 16.319], [2.477, 3.193, 10.959], [8.248, 0.815, 6.098], [3.086, 7.684, 8.113], [8.273, 8.459, 6.079], [10.147, 2.132, 8.202], [7.341, 5.891, 11.054], [4.693, 3.182, 9.289], [3.798, 1.894, 8.919], [9.733, 1.917, 12.656], [0.105, 9.225, 12.504], [4.645, 0.035, 10.687], [9.201, 1.153, 22.487], [5.278, 9.99, 23.187], [10.172, 6.056, 20.717], [4.004, 2.847, 24.385], [5.477, 6.31, 22.875], [2.861, 9.302, 20.126], [9.58, 8.058, 22.015], [1.246, 4.64, 20.109], [3.637, 3.242, 15.102], [7.597, 4.455, 11.884], [9.797, 4.078, 19.263], [2.897, 7.873, 24.131], [0.319, 9.865, 20.469], [1.109, 4.523, 22.692], [5.371, 2.777, 22.844], [7.831, 1.11, 24.023], [0.44, 6.52, 22.675], [3.835, 0.9, 19.177], [5.148, 2.757, 20.75], [5.618, 0.744, 20.057], [2.657, 4.526, 23.994], [3.458, 9.828, 24.58], [8.952, 4.004, 22.106], [1.66, 4.226, 18.077], [0.039, 2.721, 22.952], [1.652, 0.725, 19.64], [6.076, 8.259, 23.676], [6.926, 6.098, 24.372], [3.863, 4.43, 22.349], [6.392, 4.496, 22.468], [6.878, 4.124, 14.613], [8.791, 9.632, 23.985], [1.203, 8.468, 23.222], [9.72, 8.072, 19.757], [7.272, 6.983, 21.823], [3.217, 7.44, 20.403], [8.434, 4.998, 20.318], [8.052, 7.732, 23.546], [1.682, 6.64, 18.999], [9.2, 2.78, 24.504], [3.0, 6.627, 15.778], [1.526, 2.856, 24.557], [1.628, 6.282, 24.436], [1.181, 0.864, 23.016], [0.242, 1.436, 18.442], [6.625, 8.11, 20.059], [9.805, 3.325, 13.473], [6.956, 1.678, 18.853], [10.288, 9.96, 22.423], [3.931, 7.9, 22.473], [8.511, 3.332, 16.884], [3.81, 9.537, 18.085], [6.215, 0.167, 24.762], [8.878, 4.66, 14.909], [8.105, 6.788, 19.324], [1.327, 2.643, 20.684], [2.047, 6.25, 21.414], [2.962, 5.855, 17.616], [0.038, 3.178, 17.421], [5.733, 9.52, 21.251], [7.963, 4.424, 23.87], [9.328, 8.524, 15.084], [6.494, 1.049, 22.458], [4.695, 4.762, 16.969], [5.918, 6.148, 11.851], [6.725, 2.863, 24.353], [9.356, 6.156, 23.882], [3.881, 1.051, 22.509], [4.082, 6.138, 24.394], [9.206, 7.856, 12.791], [2.756, 1.247, 24.155], [3.604, 4.745, 19.493], [8.874, 6.172, 13.785], [8.544, 6.236, 16.377], [4.993, 4.501, 20.422], [0.574, 6.492, 12.254], [2.048, 5.971, 11.952], [8.209, 9.228, 20.129], [1.422, 3.103, 14.417], [3.079, 6.728, 13.105], [6.861, 8.478, 16.232], [5.087, 3.874, 15.607], [5.18, 3.452, 12.636], [8.533, 7.902, 16.404], [7.688, 9.094, 12.754], [1.389, 9.898, 14.786], [5.082, 6.443, 20.757], [5.957, 2.427, 16.305], [0.241, 4.457, 15.714], [4.026, 7.462, 18.41], [0.192, 10.358, 16.511], [0.64, 1.918, 15.958], [7.405, 1.978, 17.195], [4.942, 5.47, 14.402], [6.474, 4.59, 19.604], [8.246, 0.689, 16.646], [6.158, 4.646, 12.953], [4.902, 8.11, 14.466]]}, "structure_after_r2SCAN": {"cell_angstrom": [10.5, 10.5, 30.0], "elements": "O O O Si O O O Si Si Si O O O O Si O O O O O O O O O O Si Si O O O Si Si O Si O O Si O O O Si Si Si O Si O O Si O O O O O O O O Si O Si O O Si Si O Si O Si Si O Si O O O Hf O O Hf O O Hf O O O Hf O O Hf Hf Hf O O Hf Hf O O O Hf Hf O O O O O O O Hf O Hf Hf Hf O O O O O O O Hf O O Hf O O Hf O Hf O O O Hf Hf O Hf O O O O O O O O Hf Hf O O O V O V O Dy O O V O V O O O O O O Dy O V O O O V O", "tags": "10011101101011011000001010011010111000100000101001110010001011000011011122122111111212222111221121222212211112121222111122112111111121211222212111111111111111111111111111", "positions_angstrom": [[6.024, 9.766, 18.737], [8.244, 7.063, 5.238], [1.873, 1.411, 7.057], [4.268, 6.763, 14.398], [8.784, 1.008, 13.359], [2.411, 6.246, 10.249], [1.326, 9.439, 7.326], [6.114, 0.795, 10.499], [10.265, 2.893, 9.652], [7.905, 9.722, 8.533], [8.66, 6.965, 11.118], [9.821, 8.393, 6.516], [6.723, 0.995, 11.96], [2.121, 4.165, 12.228], [4.308, 3.884, 6.446], [2.679, 1.666, 11.264], [6.036, 2.304, 9.771], [9.495, 9.501, 8.863], [7.973, 9.884, 5.322], [5.726, 4.216, 5.723], [7.394, 2.097, 5.59], [3.8, 10.243, 7.551], [0.844, 1.273, 13.057], [7.485, 3.846, 7.639], [7.246, 5.68, 9.427], [7.238, 3.66, 6.026], [0.405, 1.994, 6.806], [1.312, 3.358, 9.859], [6.55, 10.418, 14.408], [1.698, 5.361, 7.793], [1.324, 10.135, 13.227], [2.68, 9.256, 8.174], [3.921, 3.881, 10.477], [3.117, 0.115, 10.967], [9.809, 2.076, 11.001], [7.784, 0.582, 7.652], [1.443, 4.853, 6.262], [3.001, 4.612, 5.752], [9.866, 8.632, 17.65], [8.394, 4.509, 5.248], [8.338, 4.94, 8.497], [3.43, 1.327, 7.446], [1.965, 6.646, 8.732], [0.536, 7.417, 8.789], [7.462, 0.095, 13.082], [4.382, 4.26, 8.05], [9.396, 4.235, 9.489], [0.031, 8.687, 7.919], [7.431, 8.528, 7.494], [2.418, 9.822, 9.707], [2.702, 9.929, 12.362], [2.163, 10.276, 17.792], [0.649, 3.451, 6.169], [0.347, 5.81, 5.459], [6.995, 10.114, 9.784], [4.195, 2.248, 6.359], [9.213, 5.822, 5.774], [9.158, 5.789, 7.401], [5.916, 9.212, 15.282], [9.852, 1.128, 5.926], [4.756, 9.824, 16.19], [2.52, 3.209, 10.914], [8.248, 0.815, 6.098], [3.086, 7.684, 8.113], [8.273, 8.459, 6.079], [10.147, 2.132, 8.202], [7.486, 5.886, 11.038], [4.722, 3.172, 9.27], [3.798, 1.894, 8.919], [9.878, 1.942, 12.642], [0.216, 9.252, 12.488], [4.688, 0.077, 10.692], [9.49, 1.349, 22.397], [5.566, 10.186, 23.097], [10.452, 6.271, 20.626], [4.292, 3.043, 24.295], [5.765, 6.506, 22.785], [3.12, 9.468, 20.041], [9.86, 8.261, 21.927], [1.53, 4.837, 20.026], [3.843, 3.241, 15.126], [7.745, 4.402, 11.773], [10.088, 4.287, 19.177], [3.186, 8.069, 24.041], [0.584, 10.042, 20.378], [1.398, 4.719, 22.602], [5.659, 2.973, 22.755], [8.12, 1.306, 23.933], [0.728, 6.715, 22.585], [4.103, 1.074, 19.102], [5.451, 2.937, 20.661], [5.883, 0.923, 19.985], [2.946, 4.722, 23.904], [3.746, 10.024, 24.49], [9.245, 4.207, 22.016], [1.966, 4.363, 17.987], [0.327, 2.917, 22.862], [1.938, 0.896, 19.564], [6.365, 8.454, 23.586], [7.214, 6.294, 24.282], [4.152, 4.626, 22.259], [6.68, 4.692, 22.378], [7.106, 4.062, 14.564], [9.08, 9.827, 23.895], [1.491, 8.664, 23.132], [9.978, 8.272, 19.692], [7.569, 7.169, 21.725], [3.506, 7.615, 20.317], [8.726, 5.211, 20.241], [8.341, 7.928, 23.456], [2.006, 6.748, 18.926], [9.488, 2.976, 24.414], [3.286, 6.654, 15.684], [1.815, 3.052, 24.467], [1.916, 6.478, 24.346], [1.47, 1.06, 22.926], [0.483, 1.601, 18.413], [6.885, 8.298, 19.949], [9.969, 3.346, 13.455], [7.278, 1.819, 18.812], [10.577, 10.156, 22.333], [4.219, 8.096, 22.383], [8.778, 3.392, 16.812], [4.075, 9.696, 18.01], [6.503, 0.363, 24.672], [9.097, 4.686, 14.883], [8.367, 6.981, 19.232], [1.616, 2.842, 20.602], [2.338, 6.445, 21.343], [3.292, 5.961, 17.549], [0.322, 3.319, 17.382], [5.998, 9.7, 21.156], [8.252, 4.62, 23.78], [9.471, 8.509, 14.994], [6.783, 1.245, 22.368], [4.997, 4.804, 16.909], [6.124, 6.134, 11.914], [7.013, 3.059, 24.263], [9.644, 6.352, 23.792], [4.169, 1.247, 22.419], [4.371, 6.334, 24.304], [9.33, 7.862, 12.755], [3.045, 1.442, 24.065], [3.928, 4.903, 19.414], [8.925, 6.173, 13.731], [8.821, 6.269, 16.353], [5.304, 4.685, 20.361], [0.752, 6.544, 12.391], [2.184, 5.986, 11.961], [8.464, 9.422, 20.041], [1.635, 3.116, 14.371], [3.342, 6.696, 13.016], [7.074, 8.478, 16.225], [5.316, 3.854, 15.574], [5.351, 3.403, 12.63], [8.765, 7.937, 16.374], [7.833, 9.115, 12.629], [1.512, 9.897, 14.775], [5.379, 6.636, 20.662], [6.204, 2.413, 16.284], [0.492, 4.526, 15.614], [4.308, 7.622, 18.328], [0.411, 10.467, 16.514], [0.88, 1.999, 15.94], [7.688, 2.035, 17.14], [5.168, 5.41, 14.34], [6.77, 4.779, 19.53], [8.524, 0.727, 16.614], [6.385, 4.566, 12.928], [5.222, 8.053, 14.359]]}, "notes_on_the_results": {"known_limit": "Where our DFT code holds a lanthanide's 4f shell in the core, it uses pslibrary's PAW files with an added f projector. That projector was set by agreement with VASP, so a repeat in VASP isn't wholly independent. "}, "run_times": ["melt and quench of 2 cells with the learned potential PET-MAD, 64 runs (170 atoms): 2,067 to 5,485 s each on 4 vCPUs (AMD EPYC, Intel Xeon).", "r²SCAN relaxation in our DFT code, 127 runs (170 atoms): 118 to 1,572 s each on 16 vCPUs (AMD EPYC, Intel Xeon).", "HSE06 single point in our DFT code, 4 runs (170 atoms): 917 to 1,765 s each on 16 vCPUs (AMD EPYC, Intel Xeon)."]}